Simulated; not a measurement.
{"material": "amorphous SiO₂/largely crystalline HfO₂ with an oxide layer of 75% Sc and 25% Ba", "family": "dipole layers between amorphous silica and largely crystalline hafnia", "design": {"dopant": "Ba", "codopant": "Sc", "share": 75}, "added_cations_1e14_per_cm2": {"Ba": 1.81, "Sc": 5.44}, "method": "Learned potentials made this structure. NEP89 quenched the two films, and PET-MAD relaxed them, and then, with every mass set to 25 u, melted the middle of the stack at 5000 K, held it at 3200 K for 4.5 ps, cooled it to 1400 K in 9 ps and then to 100 K, and relaxed it. r²SCAN at 500 eV (PAW, Γ point, dipole correction) then relaxed it for up to 12 steps, towards 0.12 eV/Å. Atoms tagged 0 stayed where the potentials put them, and those tagged 2 moved as one body. The undoped stacks' and crystalline oxides' values were calculated beforehand in the DFT code, with the same PAW files. A threshold shift is the vacuum step of a blank, which is the same stack with a layer of HfO₂, less this stack's.", "check_against_measurements": "This method missed its check: for six elements, differences between mean shifts were 0.32 V off, where 0.25 was allowed and predicting no change gives 0.44. That supports a large change's direction, and not its size. The other quantities are unchecked. No measured shift was compared for Ba. Measured with Sc alone, in other stacks: −0.05 V for a whole film of its oxide, with fixed charge taken out (Adachi et al., ECS Transactions 11(4), 157, 2007).", "limits": "There is no silicon channel, gate metal or fixed charge, and the layer was put at the interface by hand. The potentials have no explicit long-range electrostatics. PET-MAD's energies favour large dipoles more than r²SCAN's do, so it probably exaggerates differences between layers. The slab's free faces can set its gap. The melt's height is fixed by an assumed volume for each oxide, which the added thickness mostly repeats.", "note": "This is one small glass. Its step scatters from glass to glass by 0.6 to 1.2 V, depending on the layer, so only the mean of many is a prediction. A state's shares are as the DFT code divides it among the atoms, and another division would give other shares.", "zero_of_the_shifts": "The blank only adds HfO₂ to HfO₂, which should shift nothing, yet its vacuum step lies 0.26 ± 0.05 V from that of the stack with no layer, for an unknown cause. So the zero of these shifts is unsure by about that much, and those from the blank were mostly more negative than the measured ones.", "threshold_shift_of_all_cells_V": {"mean": -0.555, "standard_error": 0.081, "cells": 128, "mean_from_the_stack_with_no_layer": -0.291}, "r2SCAN": {"vacuum_step_hafnia_less_silica_eV": -0.878, "slab_gap_eV": 4.397, "highest_filled_state_shares": {"Si": 0.01, "O": 0.95, "Hf": 0.02, "Sc": 0.01, "Ba": 0.01}, "lowest_empty_state_shares": {"Si": 0.0, "O": 0.47, "Hf": 0.4, "Sc": 0.11, "Ba": 0.03}, "threshold_shift_V": -0.662, "largest_force_left_eV_per_angstrom": 0.091, "dopants": {"Ba": {"effective_coordination_number": 5.71, "oxygen_bond_angstrom": 2.747, "share_of_its_oxygens_on_Si": 0.36, "share_of_its_oxygens_on_Hf": 0.55}, "Sc": {"effective_coordination_number": 4.57, "oxygen_bond_angstrom": 2.052, "share_of_its_oxygens_on_Si": 0.54, "share_of_its_oxygens_on_Hf": 0.46}}, "Si_O_Si_bridges": 43, "oxygens_on_one_Si": 10, "O_O_bonds": 0}, "structure_from_the_learned_potentials": {"cell_angstrom": [10.5, 10.5, 29.0], "elements": "Si O Si O O O O Si Si Si O Si Si O O O O O Si O O O Si Si O O Si O O Si Si O Si O O O O O Si O O Si O O O O O Si Si O O O O Si Si O O O O O O Si Si O O O O Si O Si O O O Hf Hf O Hf Hf O Hf Hf O O O O O O O O O Hf Hf Hf O O O O O O O Hf Hf Hf Hf O O O O Hf O O O Hf O O Hf O O O O O Hf O O O O O Hf O O O O Hf O Hf Hf Hf Hf O O O O O Hf Sc Sc O O O Sc O O Sc Ba Sc Sc O Ba O O O O O", "tags": "1111100100001101100111010101011000010011100001010010110000011100101110112221112112112111112221111212111212121111121222121121221211121111121112211111111111111111111", "positions_angstrom": [[6.367, 6.839, 9.625], [3.464, 7.743, 12.43], [0.652, 3.85, 10.33], [3.345, 1.174, 11.979], [7.242, 0.304, 9.85], [4.228, 0.771, 5.972], [3.615, 0.023, 8.326], [0.096, 6.798, 10.04], [8.544, 1.323, 6.088], [1.654, 8.799, 6.592], [7.317, 7.693, 6.069], [6.32, 3.353, 6.124], [7.067, 8.371, 13.6], [7.204, 3.196, 10.106], [10.498, 6.438, 8.513], [9.375, 7.464, 10.788], [1.19, 6.736, 12.761], [3.289, 8.769, 6.423], [4.272, 9.977, 6.941], [6.843, 8.343, 9.842], [0.661, 1.085, 12.194], [7.02, 9.344, 12.268], [1.027, 1.058, 5.803], [5.852, 3.05, 9.199], [3.034, 5.487, 7.989], [4.885, 2.005, 9.967], [7.544, 6.204, 6.711], [1.447, 7.694, 10.393], [8.376, 9.32, 7.952], [4.844, 1.096, 11.3], [8.384, 3.074, 11.211], [3.107, 3.1, 7.098], [0.102, 6.146, 6.933], [7.594, 2.522, 5.539], [7.888, 10.376, 5.672], [8.543, 1.574, 11.973], [9.104, 5.886, 6.404], [1.35, 9.315, 8.134], [1.937, 1.612, 11.369], [9.723, 0.146, 10.015], [9.764, 3.05, 10.331], [2.081, 4.222, 7.633], [1.308, 1.248, 7.408], [0.946, 4.78, 6.626], [2.177, 1.953, 5.025], [1.718, 3.221, 11.4], [8.712, 1.345, 7.732], [6.526, 9.605, 10.723], [7.343, 9.203, 6.672], [6.665, 4.953, 6.131], [8.504, 4.137, 12.399], [1.139, 9.95, 5.545], [4.979, 10.035, 10.848], [3.965, 5.657, 9.293], [8.544, 0.18, 8.856], [5.803, 9.532, 7.064], [6.145, 2.661, 7.602], [0.892, 7.412, 6.283], [7.179, 6.339, 8.29], [8.384, 7.381, 13.629], [1.343, 3.659, 8.921], [9.741, 0.475, 11.631], [2.012, 0.276, 8.52], [4.918, 3.121, 5.287], [3.209, 5.777, 10.806], [10.025, 1.533, 5.443], [1.806, 0.952, 9.928], [2.326, 7.03, 11.58], [4.989, 4.415, 9.274], [3.613, 2.255, 5.798], [4.806, 7.002, 9.11], [4.592, 3.585, 16.635], [2.067, 9.621, 22.126], [9.073, 7.95, 23.257], [0.334, 5.513, 21.648], [2.138, 1.624, 19.163], [8.998, 2.576, 20.984], [9.086, 2.004, 16.936], [9.082, 4.523, 22.154], [4.388, 3.64, 14.624], [5.651, 7.291, 19.234], [7.323, 6.704, 23.384], [7.401, 6.276, 19.758], [7.278, 1.208, 20.898], [5.571, 1.557, 22.831], [5.937, 7.231, 13.644], [7.391, 8.727, 19.057], [3.522, 5.458, 14.194], [2.066, 9.702, 18.291], [4.577, 0.328, 17.108], [3.814, 0.222, 22.664], [7.315, 0.221, 22.675], [5.57, 7.958, 23.25], [4.124, 8.748, 19.368], [3.783, 3.629, 20.551], [9.085, 5.966, 17.878], [2.154, 4.408, 18.0], [3.825, 9.144, 23.967], [9.298, 8.441, 17.118], [9.073, 1.553, 22.847], [0.444, 0.452, 19.013], [3.974, 4.172, 18.525], [7.476, 9.059, 17.019], [3.833, 5.516, 21.647], [3.666, 6.174, 19.654], [2.072, 1.557, 22.829], [0.422, 6.264, 19.664], [2.062, 7.051, 21.45], [7.302, 5.298, 17.253], [1.592, 7.234, 17.566], [9.372, 1.79, 19.021], [5.063, 2.262, 18.908], [1.988, 2.635, 21.078], [5.584, 4.53, 22.144], [10.247, 3.585, 16.734], [0.312, 0.219, 22.674], [5.564, 7.05, 21.444], [3.823, 6.702, 23.387], [8.766, 1.831, 14.925], [0.319, 9.139, 23.975], [0.024, 0.458, 17.022], [3.732, 0.254, 18.894], [7.312, 9.142, 23.975], [2.867, 2.515, 14.355], [2.082, 4.527, 22.145], [0.324, 6.699, 23.393], [3.988, 0.968, 20.828], [7.338, 5.514, 21.646], [0.311, 3.613, 20.621], [7.424, 0.58, 17.118], [7.444, 5.173, 15.347], [5.572, 9.622, 22.115], [5.883, 1.92, 17.032], [0.116, 8.939, 19.572], [0.53, 5.334, 17.418], [9.103, 7.495, 19.349], [5.677, 2.549, 21.035], [2.069, 7.953, 23.255], [5.557, 5.363, 18.348], [0.774, 5.762, 15.478], [0.35, 1.121, 20.932], [9.076, 7.046, 21.449], [9.067, 9.617, 22.129], [2.078, 7.769, 19.417], [9.952, 7.886, 12.591], [2.125, 6.83, 14.599], [6.366, 7.374, 17.188], [1.746, 8.757, 15.077], [5.649, 4.398, 13.186], [4.757, 6.09, 12.512], [7.43, 3.258, 17.396], [7.325, 3.665, 20.54], [0.754, 8.976, 16.729], [0.372, 3.455, 14.187], [7.363, 5.418, 13.462], [7.281, 1.049, 13.913], [5.758, 1.921, 14.994], [3.633, 0.061, 14.516], [5.874, 1.401, 12.459], [0.385, 5.355, 10.754], [7.035, 9.47, 14.816], [9.584, 9.766, 12.646], [6.314, 6.103, 11.06]]}, "structure_after_r2SCAN": {"cell_angstrom": [10.5, 10.5, 29.0], "elements": "Si O Si O O O O Si Si Si O Si Si O O O O O Si O O O Si Si O O Si O O Si Si O Si O O O O O Si O O Si O O O O O Si Si O O O O Si Si O O O O O O Si Si O O O O Si O Si O O O Hf Hf O Hf Hf O Hf Hf O O O O O O O O O Hf Hf Hf O O O O O O O Hf Hf Hf Hf O O O O Hf O O O Hf O O Hf O O O O O Hf O O O O O Hf O O O O Hf O Hf Hf Hf Hf O O O O O Hf Sc Sc O O O Sc O O Sc Ba Sc Sc O Ba O O O O O", "tags": "1111100100001101100111010101011000010011100001010010110000011100101110112221112112112111112221111212111212121111121222121121221211121111121112211111111111111111111", "positions_angstrom": [[6.396, 6.816, 9.649], [3.52, 7.767, 12.352], [0.617, 3.836, 10.291], [3.36, 1.16, 11.902], [7.234, 0.299, 9.828], [4.228, 0.771, 5.972], [3.615, 0.023, 8.326], [0.16, 6.822, 10.056], [8.544, 1.323, 6.088], [1.654, 8.799, 6.592], [7.317, 7.693, 6.069], [6.32, 3.353, 6.124], [7.082, 8.293, 13.52], [7.179, 3.157, 10.058], [10.498, 6.438, 8.513], [9.61, 7.597, 10.938], [1.281, 6.627, 12.683], [3.289, 8.769, 6.423], [4.272, 9.977, 6.941], [6.903, 8.312, 9.881], [0.694, 0.926, 12.179], [6.919, 9.372, 12.271], [1.027, 1.058, 5.803], [5.828, 3.052, 9.167], [3.034, 5.487, 7.989], [4.803, 2.013, 9.849], [7.544, 6.204, 6.711], [1.604, 7.607, 10.272], [8.376, 9.32, 7.952], [4.826, 1.084, 11.162], [8.391, 3.029, 11.109], [3.107, 3.1, 7.098], [0.102, 6.146, 6.933], [7.594, 2.522, 5.539], [7.888, 10.376, 5.672], [8.583, 1.563, 11.896], [9.104, 5.886, 6.404], [1.35, 9.315, 8.134], [1.918, 1.584, 11.362], [9.726, 0.099, 10.001], [9.742, 3.016, 10.19], [2.081, 4.222, 7.633], [1.308, 1.248, 7.408], [0.946, 4.78, 6.626], [2.177, 1.953, 5.025], [1.61, 3.174, 11.419], [8.712, 1.345, 7.732], [6.509, 9.6, 10.688], [7.343, 9.203, 6.672], [6.665, 4.953, 6.131], [8.544, 4.1, 12.278], [1.139, 9.95, 5.545], [4.955, 10.016, 10.737], [3.979, 5.656, 9.284], [8.544, 0.18, 8.856], [5.803, 9.532, 7.064], [6.145, 2.661, 7.602], [0.892, 7.412, 6.283], [7.179, 6.339, 8.29], [8.405, 7.335, 13.518], [1.402, 3.636, 8.934], [9.727, 0.406, 11.615], [2.012, 0.276, 8.52], [4.918, 3.121, 5.287], [3.262, 5.702, 10.809], [10.025, 1.533, 5.443], [1.782, 0.963, 9.91], [2.392, 6.998, 11.534], [5.027, 4.442, 9.234], [3.613, 2.255, 5.798], [4.828, 7.005, 9.159], [4.524, 3.438, 16.397], [1.982, 9.444, 21.85], [8.988, 7.773, 22.98], [0.248, 5.336, 21.372], [2.051, 1.452, 18.885], [8.913, 2.404, 20.728], [8.956, 1.842, 16.756], [8.997, 4.347, 21.877], [4.315, 3.481, 14.407], [5.537, 7.113, 18.994], [7.238, 6.528, 23.108], [7.313, 6.08, 19.472], [7.188, 1.029, 20.626], [5.486, 1.381, 22.554], [5.948, 7.167, 13.586], [7.244, 8.553, 18.904], [3.492, 5.367, 14.129], [1.971, 9.541, 17.957], [4.498, 0.113, 16.849], [3.729, 0.045, 22.387], [7.23, 0.045, 22.399], [5.485, 7.781, 22.974], [3.991, 8.573, 19.112], [3.702, 3.454, 20.297], [8.992, 5.809, 17.63], [2.077, 4.249, 17.747], [3.74, 8.967, 23.69], [9.125, 8.282, 16.988], [8.988, 1.377, 22.57], [0.374, 0.279, 18.76], [3.886, 3.997, 18.276], [7.312, 8.942, 16.877], [3.748, 5.34, 21.37], [3.549, 6.0, 19.383], [1.987, 1.381, 22.552], [0.357, 6.098, 19.351], [1.977, 6.874, 21.173], [7.204, 5.142, 17.034], [1.541, 7.077, 17.18], [9.285, 1.599, 18.807], [4.939, 2.067, 18.643], [1.905, 2.463, 20.812], [5.498, 4.353, 21.867], [10.16, 3.383, 16.599], [0.227, 0.043, 22.397], [5.478, 6.873, 21.168], [3.738, 6.526, 23.111], [8.624, 1.693, 14.766], [0.234, 8.963, 23.699], [-0.115, 0.276, 16.782], [3.631, 0.079, 18.624], [7.227, 8.966, 23.699], [2.75, 2.389, 14.183], [1.997, 4.351, 21.869], [0.238, 6.522, 23.117], [3.89, 0.788, 20.556], [7.253, 5.337, 21.37], [0.229, 3.45, 20.338], [7.308, 0.448, 17.021], [7.426, 5.07, 15.143], [5.487, 9.446, 21.838], [5.776, 1.752, 16.784], [0.072, 8.748, 19.294], [0.411, 5.127, 17.22], [8.986, 7.327, 19.088], [5.592, 2.369, 20.767], [1.984, 7.776, 22.979], [5.451, 5.196, 18.116], [0.596, 5.507, 15.257], [0.284, 0.956, 20.666], [8.991, 6.87, 21.172], [8.982, 9.44, 21.853], [1.989, 7.588, 19.107], [10.144, 7.961, 12.846], [2.009, 6.613, 14.638], [6.22, 7.251, 16.974], [1.13, 8.525, 14.638], [5.613, 4.326, 13.052], [4.729, 6.048, 12.503], [7.313, 3.109, 17.148], [7.24, 3.485, 20.273], [0.512, 8.813, 16.485], [0.196, 3.279, 14.011], [7.357, 5.377, 13.246], [7.213, 0.878, 13.697], [5.604, 1.702, 14.762], [3.394, -0.08, 14.363], [5.933, 1.44, 12.22], [0.341, 5.33, 10.711], [7.041, 9.366, 14.751], [9.439, 9.778, 12.684], [6.394, 6.063, 11.073]]}, "run_times": ["melt and quench of 2 cells with the learned potential PET-MAD, 64 runs (163 atoms): 2,089 to 5,390 s each on 4 vCPUs (AMD EPYC, Intel Xeon).", "r²SCAN relaxation, 128 runs (163 atoms): 116 to 1,160 s each on 16 vCPUs (AMD EPYC, Intel Xeon).", "HSE06 single point, 4 runs (163 atoms): 442 to 1,558 s each on 16 vCPUs (AMD EPYC, Intel Xeon)."]}